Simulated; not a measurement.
{"formula": "La4CO3", "space_group": "Cmmm", "property": "relaxed structure and formation energy", "method": {"name": "r²SCAN", "program": "dft", "known_error": "On oxides and halides in our tests, it missed measured formation enthalpies by 0.07 eV per atom and volumes by 1% on average. Its competing phases and elements may have used any of our builds. Put on one zero, their energies agreed within 0.13 meV per atom in nine of ten, but about one magnetic run in fifty ended in another state."}, "notes": ["A learned potential took the relaxation's first steps, and DFT finished it. No distortion of lower symmetry was looked for, except any that an order of spins or orbitals brings, so the crystal may be unstable against one.", "The hull is built from a list of measured and predicted phases of these elements, in the same method. Most of those were relaxed by a learned potential and then loosely by DFT, which in a few left the potential's cell as it was.", "The states at the Fermi level are averaged over about 0.1 eV.", "A label such as La1 counts that element's sites, in the structure's order.", "The formation energy is relative to double hcp La, graphite and O₂ molecules."], "values": {"formation_energy_eV_per_atom": -2.396, "energy_above_hull_meV_per_atom": 7, "cohesive_energy_eV_per_atom": 6.38, "band_gap_eV": 0.0, "states_at_fermi_level_per_eV_per_atom": 0.32, "unenhanced_sommerfeld_coefficient_mJ_per_K2_per_mol_of_atoms": 0.76, "density_g_per_cm3": 7.07, "volume_Å3_per_atom": 18.07, "magnetic_order": "none", "dimensions_of_bonding": 3, "is_polar": false, "nearest_neighbours_Å": {"La–C": 2.6, "La–O": 2.62}, "neighbours": {"La1": "4 O (2 at 2.62 and 2 at 2.63 Å) and 2 C at 2.63 Å [LaO₄C₂ octahedron]", "La2": "1 C at 2.60 Å and 5 O at 2.63 Å [LaCO₅ octahedron]", "C": "6 La (2 at 2.60 and 4 at 2.63 Å)", "O1": "6 La at 2.63 Å", "O2": "6 La (2 at 2.62 and 4 at 2.63 Å)"}, "shortest_distances_of_other_pairs_Å": {"La–La": 3.69}, "lowest_mixture_of_other_formulas": [{"formula": "La6CO5", "space_group": "C2/m", "share_of_atoms": 0.5, "formation_energy_eV_per_atom": -2.635, "structure_is_by_analogy": true}, {"formula": "La3CO2", "space_group": "Fddd", "share_of_atoms": 0.5, "formation_energy_eV_per_atom": -2.17, "structure_is_by_analogy": true}], "energy_above_that_mixture_meV_per_atom": 7}, "structure": {"cell": {"a": 7.405, "b": 10.461, "c": 3.733}, "sites": [["La", "4g", 0.2502, 0, 0], ["La", "4j", 0, 0.2518, 0.5], ["C", "2c", 0.5, 0, 0.5], ["O", "2d", 0, 0, 0.5], ["O", "4e", 0.25, 0.25, 0]], "relaxed_in": "r²SCAN", "before_relaxation": {"source": "a calculated one from the Alexandria database", "space_group": "Cmmm", "cell": {"a": 7.413, "b": 10.488, "c": 3.737}, "sites": [["La", "4g", 0.2506, 0, 0], ["La", "4j", 0, 0.252, 0.5], ["C", "2c", 0.5, 0, 0.5], ["O", "2d", 0, 0, 0.5], ["O", "4e", 0.25, 0.25, 0]]}}, "notes_on_the_results": {"notes": ["Through its 2 C and 4 O, La1 shares edges with 12 La, and corners with 6 La (La–O/C–La 180°). Through its 1 C and 5 O, La2 shares edges with 12 La, and corners with 6 La (La–C/O–La 180°).", "Another structure of this formula, one built by analogy with a form of Sm₄CO₃, in space group P2/c, lies 3 meV per atom below the crystal, which counts as a tie, and has nearly the same volume.", "The relaxed crystal is itself among the listed phases, one from Alexandria.", "No lower state came from starting with parallel spins."]}, "run_times": {"relaxation_and_ground_state": ["The learned potential PET-MAD, first guess at the structure, which DFT may not use (8 atoms): 12 s on 4 vCPUs (Intel Xeon).", "r²SCAN single point, 5 runs (8 atoms): from 9 s (240 k-points, light settings) to 28 s (600 k-points) on 4 vCPUs (AMD EPYC), summing to 78 s.", "r²SCAN relaxation (8 atoms, 250 k-points, 5 steps): 10 s on 16 vCPUs (AMD EPYC).", "r²SCAN single point with band energies (8 atoms, 324 k-points, bands at 247 k-points): 14 s on 16 vCPUs (AMD EPYC).", "Together these used 12 vCPU-minutes."]}}